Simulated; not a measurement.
{"material": "amorphous Hf₀.₆P₀.₄O₂.₂ on GaN", "family": "amorphous insulators on GaN and silicon carbide", "design": {"channel": "GaN", "host": "Hf", "guest": "P", "share": 0.4, "nitrogen": 0}, "what": "one periodic stack of amorphous Hf₀.₆P₀.₄O₂.₂ and GaN(0001), with two interfaces", "formula": "Ga120Hf21H18N120O86P14", "method": "Quenched from the melt with the learned potential PET-MAD, and partly relaxed in r²SCAN with the channel's inner planes held. The barriers use this stack's line-up, HSE06 edges for the channel, and dielectric-dependent PBE0 edges for the vibrating glass. The channel is two mirrored halves, whose backs are capped with hydrogen and face each other across a gap.", "check_against_measurements": {"summary": "Barriers for holes were compared with 18 photoemission values from three groups, mostly of simple oxides on GaN. A change of insulator within one group's values was 0.63 eV off, against 1.03 eV for predicting no change, but among the metal oxides alone it was hardly better than predicting no change. Barriers for electrons failed the same check (1.6 eV off, no better than no change), and oxynitrides, the interface's own dipole and the other properties are unchecked.", "properties": {"barrier for holes": {"bar": "missed, with an error in a change of 0.63 eV, where 0.5 was allowed and predicting no change gives 1.03", "least_change_taken_as_resolved": "0.65 eV"}}, "failed": {"barrier for electrons": "an error in a change of 1.63 eV, against a bar of 0.50 and 1.60 for predicting no change"}}, "known_limit": "Against 12 measured cases on GaN and SiC, ten of this method's conduction edges were within about 0.8 eV, as often high as low. MgO's was about 3 eV too low, and that of an oxide of Al and Ti 1.5 eV too high. So a change in the barrier for electrons between insulators was no better than predicting none.", "caveats": ["By our own rule, a cell is partly crystallised if its cations' strongest Bragg peak is over half a perfect crystal's. Glassy ones have 0.15 to 0.4 of it, and some lie between.", "The hybrid's gaps of these glasses can miss those of real films by about 2 eV either way. Silica's is 9.9 eV against a measured 8.9 (Afanas'ev and Stesmans, 2000), and MgO's barriers on GaN are 2.3 eV for holes and 0.1 for electrons, against a measured 1.2 and 2.8 (Supardan and colleagues, 2019)."], "against_photoemission": "This very pair wasn't compared. In the check's HfO₂ on GaN, the barrier for holes is 0.31 eV above the median of 2 series of measurements (whose values span 1.3 eV). This design may miss by another amount.", "quench_ps": 13.8, "partly_crystallised": false, "strongest_bragg_peak_of_the_cations": 0.198, "barriers_ev": {"electrons": 3.508, "holes": 0.909}, "r2scan_gap_at_one_k_point_ev": 1.937, "largest_force_left_ev_angstrom": 0.048, "structure_from_learned_potential": {"lattice_angstrom": [[9.567, 5.524, 0.0], [-9.567, 5.524, 0.0], [0.0, 0.0, 47.918]], "sites_fractional": [["Ga", 0.003, 0.5059, 0.5849], ["Ga", 0.1641, 0.8335, 0.5874], ["Ga", 0.9925, 0.9983, 0.5855], ["Ga", 0.161, 0.3326, 0.5857], ["Ga", 0.3302, 0.6672, 0.5813], ["Ga", 0.3266, 0.1659, 0.5854], ["Ga", 0.4946, 0.4944, 0.5852], ["Ga", 0.6595, 0.834, 0.5841], ["Ga", 0.4942, 0.0002, 0.5825], ["Ga", 0.6617, 0.3296, 0.5827], ["Ga", 0.8242, 0.6575, 0.5882], ["Ga", 0.8303, 0.1688, 0.5848], ["N", 0.1656, 0.6704, 0.5707], ["N", 0.3269, 0.9996, 0.5719], ["N", 0.1584, 0.1651, 0.5715], ["N", 0.3304, 0.498, 0.5725], ["N", 0.4983, 0.8344, 0.5702], ["N", 0.4941, 0.3301, 0.5708], ["N", 0.6624, 0.6671, 0.5738], ["N", 0.8258, 0.9983, 0.5723], ["N", 0.6628, 0.1646, 0.5712], ["N", 0.8319, 0.4992, 0.5723], ["N", 0.9913, 0.8279, 0.5745], ["N", 0.9967, 0.3354, 0.5717], ["Ga", 0.1658, 0.6675, 0.5307], ["Ga", 0.3315, 0.9998, 0.5313], ["Ga", 0.1657, 0.1666, 0.5313], ["Ga", 0.3328, 0.4986, 0.5312], ["Ga", 0.5005, 0.8338, 0.53], ["Ga", 0.4985, 0.3323, 0.5308], ["Ga", 0.6667, 0.6666, 0.5318], ["Ga", 0.8329, 0.0001, 0.5312], ["Ga", 0.6667, 0.1666, 0.5306], ["Ga", 0.8339, 0.5006, 0.5314], ["Ga", 0.9989, 0.8322, 0.5325], ["Ga", 0.0001, 0.3339, 0.5313], ["N", 0.0, 0.5, 0.518], ["N", 0.1667, 0.8333, 0.518], ["N", 0.0, 0.0, 0.518], ["N", 0.1667, 0.3333, 0.518], ["N", 0.3333, 0.6667, 0.518], ["N", 0.3333, 0.1667, 0.518], ["N", 0.5, 0.5, 0.518], ["N", 0.6667, 0.8333, 0.518], ["N", 0.5, 0.0, 0.518], ["N", 0.6667, 0.3333, 0.518], ["N", 0.8333, 0.6667, 0.518], ["N", 0.8333, 0.1667, 0.518], ["Ga", 0.0, 0.5, 0.4771], ["Ga", 0.1667, 0.8333, 0.4771], ["Ga", 0.0, 0.0, 0.4771], ["Ga", 0.1667, 0.3333, 0.4771], ["Ga", 0.3333, 0.6667, 0.4771], ["Ga", 0.3333, 0.1667, 0.4771], ["Ga", 0.5, 0.5, 0.4771], ["Ga", 0.6667, 0.8333, 0.4771], ["Ga", 0.5, 0.0, 0.4771], ["Ga", 0.6667, 0.3333, 0.4771], ["Ga", 0.8333, 0.6667, 0.4771], ["Ga", 0.8333, 0.1667, 0.4771], ["N", 0.1667, 0.6667, 0.4638], ["N", 0.3333, 1.0, 0.4638], ["N", 0.1667, 0.1667, 0.4638], ["N", 0.3333, 0.5, 0.4638], ["N", 0.5, 0.8333, 0.4638], ["N", 0.5, 0.3333, 0.4638], ["N", 0.6667, 0.6667, 0.4638], ["N", 0.8333, 1.0, 0.4638], ["N", 0.6667, 0.1667, 0.4638], ["N", 0.8333, 0.5, 0.4638], ["N", 0.0, 0.8333, 0.4638], ["N", 1.0, 0.3333, 0.4638], ["Ga", 0.1667, 0.6667, 0.4229], ["Ga", 0.3333, 1.0, 0.4229], ["Ga", 0.1667, 0.1667, 0.4229], ["Ga", 0.3333, 0.5, 0.4229], ["Ga", 0.5, 0.8333, 0.4229], ["Ga", 0.5, 0.3333, 0.4229], ["Ga", 0.6667, 0.6667, 0.4229], ["Ga", 0.8333, 1.0, 0.4229], ["Ga", 0.6667, 0.1667, 0.4229], ["Ga", 0.8333, 0.5, 0.4229], ["Ga", 0.0, 0.8333, 0.4229], ["Ga", 1.0, 0.3333, 0.4229], ["N", 0.0, 0.5, 0.4096], ["N", 0.1667, 0.8333, 0.4096], ["N", 0.0, 0.0, 0.4096], ["N", 0.1667, 0.3333, 0.4096], ["N", 0.3333, 0.6667, 0.4096], ["N", 0.3333, 0.1667, 0.4096], ["N", 0.5, 0.5, 0.4096], ["N", 0.6667, 0.8333, 0.4096], ["N", 0.5, 0.0, 0.4096], ["N", 0.6667, 0.3333, 0.4096], ["N", 0.8333, 0.6667, 0.4096], ["N", 0.8333, 0.1667, 0.4096], ["Ga", 0.0, 0.5, 0.3687], ["Ga", 0.1667, 0.8333, 0.3687], ["Ga", 0.0, 0.0, 0.3687], ["Ga", 0.1667, 0.3333, 0.3687], ["Ga", 0.3333, 0.6667, 0.3687], ["Ga", 0.3333, 0.1667, 0.3687], ["Ga", 0.5, 0.5, 0.3687], ["Ga", 0.6667, 0.8333, 0.3687], ["Ga", 0.5, 0.0, 0.3687], ["Ga", 0.6667, 0.3333, 0.3687], ["Ga", 0.8333, 0.6667, 0.3687], ["Ga", 0.8333, 0.1667, 0.3687], ["N", 0.1667, 0.6667, 0.3554], ["N", 0.3333, 1.0, 0.3554], ["N", 0.1667, 0.1667, 0.3554], ["N", 0.3333, 0.5, 0.3554], ["N", 0.5, 0.8333, 0.3554], ["N", 0.5, 0.3333, 0.3554], ["N", 0.6667, 0.6667, 0.3554], ["N", 0.8333, 1.0, 0.3554], ["N", 0.6667, 0.1667, 0.3554], ["N", 0.8333, 0.5, 0.3554], ["N", 0.0, 0.8333, 0.3554], ["N", 1.0, 0.3333, 0.3554], ["H", 0.3333, 1.0, 0.3341], ["H", 0.1667, 0.1667, 0.3341], ["H", 0.3333, 0.5, 0.3341], ["H", 0.5, 0.8333, 0.3341], ["H", 0.6667, 0.6667, 0.3341], ["H", 0.6667, 0.1667, 0.3341], ["H", 0.8333, 0.5, 0.3341], ["H", 0.0, 0.8333, 0.3341], ["H", 1.0, 0.3333, 0.3341], ["Ga", 0.9927, 0.4919, 0.9999], ["Ga", 0.1692, 0.8317, 0.0007], ["Ga", 0.0058, 0.0011, 0.0001], ["Ga", 0.1695, 0.3333, 0.0016], ["Ga", 0.3357, 0.6684, 0.0003], ["Ga", 0.3367, 0.1675, 0.0014], ["Ga", 0.5089, 0.5, 0.9982], ["Ga", 0.6693, 0.8325, 0.9989], ["Ga", 0.5047, 0.9994, 0.0022], ["Ga", 0.6663, 0.3235, 0.0012], ["Ga", 0.8391, 0.6695, 0.9983], ["Ga", 0.834, 0.1594, 0.0002], ["N", 0.1624, 0.6595, 0.0128], ["N", 0.3362, 0.0012, 0.0135], ["N", 0.1706, 0.1671, 0.0143], ["N", 0.3395, 0.5018, 0.0116], ["N", 0.5022, 0.8314, 0.0142], ["N", 0.5018, 0.3327, 0.0134], ["N", 0.6716, 0.6655, 0.0127], ["N", 0.838, 0.9941, 0.0135], ["N", 0.6705, 0.1622, 0.0154], ["N", 0.8298, 0.4979, 0.0128], ["N", 0.0058, 0.8354, 0.0131], ["N", 0.001, 0.3299, 0.0131], ["Ga", 0.1657, 0.6653, 0.054], ["Ga", 0.3338, 0.0004, 0.0545], ["Ga", 0.1668, 0.1661, 0.0548], ["Ga", 0.3352, 0.5008, 0.0536], ["Ga", 0.501, 0.833, 0.0544], ["Ga", 0.5004, 0.3339, 0.0542], ["Ga", 0.6677, 0.6667, 0.0535], ["Ga", 0.8336, 0.9987, 0.054], ["Ga", 0.6673, 0.1662, 0.0551], ["Ga", 0.8327, 0.5004, 0.0538], ["Ga", 0.0003, 0.8336, 0.054], ["Ga", 0.9995, 0.3326, 0.0541], ["N", 0.0, 0.5, 0.0676], ["N", 0.1667, 0.8333, 0.0676], ["N", 0.0, 0.0, 0.0676], ["N", 0.1667, 0.3333, 0.0676], ["N", 0.3333, 0.6667, 0.0676], ["N", 0.3333, 0.1667, 0.0676], ["N", 0.5, 0.5, 0.0676], ["N", 0.6667, 0.8333, 0.0676], ["N", 0.5, 0.0, 0.0676], ["N", 0.6667, 0.3333, 0.0676], ["N", 0.8333, 0.6667, 0.0676], ["N", 0.8333, 0.1667, 0.0676], ["Ga", 0.0, 0.5, 0.1084], ["Ga", 0.1667, 0.8333, 0.1084], ["Ga", 0.0, 0.0, 0.1084], ["Ga", 0.1667, 0.3333, 0.1084], ["Ga", 0.3333, 0.6667, 0.1084], ["Ga", 0.3333, 0.1667, 0.1084], ["Ga", 0.5, 0.5, 0.1084], ["Ga", 0.6667, 0.8333, 0.1084], ["Ga", 0.5, 0.0, 0.1084], ["Ga", 0.6667, 0.3333, 0.1084], ["Ga", 0.8333, 0.6667, 0.1084], ["Ga", 0.8333, 0.1667, 0.1084], ["N", 0.1667, 0.6667, 0.1218], ["N", 0.3333, 1.0, 0.1218], ["N", 0.1667, 0.1667, 0.1218], ["N", 0.3333, 0.5, 0.1218], ["N", 0.5, 0.8333, 0.1218], ["N", 0.5, 0.3333, 0.1218], ["N", 0.6667, 0.6667, 0.1218], ["N", 0.8333, 1.0, 0.1218], ["N", 0.6667, 0.1667, 0.1218], ["N", 0.8333, 0.5, 0.1218], ["N", 0.0, 0.8333, 0.1218], ["N", 1.0, 0.3333, 0.1218], ["Ga", 0.1667, 0.6667, 0.1626], ["Ga", 0.3333, 1.0, 0.1626], ["Ga", 0.1667, 0.1667, 0.1626], ["Ga", 0.3333, 0.5, 0.1626], ["Ga", 0.5, 0.8333, 0.1626], ["Ga", 0.5, 0.3333, 0.1626], ["Ga", 0.6667, 0.6667, 0.1626], ["Ga", 0.8333, 1.0, 0.1626], ["Ga", 0.6667, 0.1667, 0.1626], ["Ga", 0.8333, 0.5, 0.1626], ["Ga", 0.0, 0.8333, 0.1626], ["Ga", 1.0, 0.3333, 0.1626], ["N", 0.0, 0.5, 0.176], ["N", 0.1667, 0.8333, 0.176], ["N", 0.0, 0.0, 0.176], ["N", 0.1667, 0.3333, 0.176], ["N", 0.3333, 0.6667, 0.176], ["N", 0.3333, 0.1667, 0.176], ["N", 0.5, 0.5, 0.176], ["N", 0.6667, 0.8333, 0.176], ["N", 0.5, 0.0, 0.176], ["N", 0.6667, 0.3333, 0.176], ["N", 0.8333, 0.6667, 0.176], ["N", 0.8333, 0.1667, 0.176], ["Ga", 0.0, 0.5, 0.2168], ["Ga", 0.1667, 0.8333, 0.2168], ["Ga", 0.0, 0.0, 0.2168], ["Ga", 0.1667, 0.3333, 0.2168], ["Ga", 0.3333, 0.6667, 0.2168], ["Ga", 0.3333, 0.1667, 0.2168], ["Ga", 0.5, 0.5, 0.2168], ["Ga", 0.6667, 0.8333, 0.2168], ["Ga", 0.5, 0.0, 0.2168], ["Ga", 0.6667, 0.3333, 0.2168], ["Ga", 0.8333, 0.6667, 0.2168], ["Ga", 0.8333, 0.1667, 0.2168], ["N", 0.1667, 0.6667, 0.2302], ["N", 0.3333, 1.0, 0.2302], ["N", 0.1667, 0.1667, 0.2302], ["N", 0.3333, 0.5, 0.2302], ["N", 0.5, 0.8333, 0.2302], ["N", 0.5, 0.3333, 0.2302], ["N", 0.6667, 0.6667, 0.2302], ["N", 0.8333, 1.0, 0.2302], ["N", 0.6667, 0.1667, 0.2302], ["N", 0.8333, 0.5, 0.2302], ["N", 0.0, 0.8333, 0.2302], ["N", 1.0, 0.3333, 0.2302], ["H", 0.3333, 1.0, 0.2514], ["H", 0.1667, 0.1667, 0.2514], ["H", 0.3333, 0.5, 0.2514], ["H", 0.5, 0.8333, 0.2514], ["H", 0.6667, 0.6667, 0.2514], ["H", 0.6667, 0.1667, 0.2514], ["H", 0.8333, 0.5, 0.2514], ["H", 0.0, 0.8333, 0.2514], ["H", 1.0, 0.3333, 0.2514], ["O", 0.1745, 0.3106, 0.9627], ["Hf", 0.5339, 0.3112, 0.936], ["O", 0.1223, 0.0474, 0.6792], ["O", 0.3948, 0.0067, 0.8441], ["O", 0.1462, 0.3269, 0.6242], ["O", 0.0766, 0.5991, 0.7414], ["O", 0.7325, 0.9941, 0.7515], ["O", 0.6395, 0.797, 0.9621], ["O", 0.6293, 0.0697, 0.8165], ["O", 0.0455, 0.4976, 0.8358], ["O", 0.9816, 0.0843, 0.716], ["O", 0.2751, 0.1764, 0.8751], ["P", 0.719, 0.166, 0.8403], ["Hf", 0.6623, 0.1052, 0.9372], ["O", 0.3028, 0.6171, 0.8285], ["O", 0.4893, 0.5433, 0.8542], ["O", 0.1714, 0.1917, 0.9188], ["O", 0.2094, 0.8411, 0.9628], ["Hf", 0.4979, 0.5466, 0.7625], ["Hf", 0.1881, 0.6929, 0.6511], ["O", 0.4791, 0.8187, 0.8597], ["Hf", 0.2754, 0.7172, 0.7584], ["O", 0.3047, 0.8271, 0.792], ["P", 0.6983, 0.8848, 0.7758], ["O", 0.3379, 0.8473, 0.9202], ["O", 0.1277, 0.9029, 0.8505], ["Hf", 0.8698, 0.5225, 0.8345], ["P", 0.1602, 0.5004, 0.8179], ["Hf", 0.9788, 0.3524, 0.6477], ["O", 0.2755, 0.1184, 0.7908], ["O", 0.9838, 0.1874, 0.6654], ["O", 0.3836, 0.6228, 0.7498], ["Hf", 0.6019, 0.215, 0.6771], ["O", 0.1507, 0.3586, 0.8181], ["O", 0.3403, 0.3338, 0.7611], ["O", 0.2306, 0.7704, 0.8734], ["O", 0.8207, 0.5333, 0.7137], ["O", 0.8882, 0.7062, 0.9617], ["O", 0.6433, 0.1273, 0.8679], ["P", 0.6338, 0.4535, 0.6346], ["O", 0.7393, 0.3993, 0.7585], ["O", 0.1165, 0.7294, 0.6858], ["O", 0.6203, 0.2863, 0.7152], ["O", 0.7692, 0.5899, 0.6257], ["Hf", 0.7986, 0.0282, 0.6536], ["O", 0.4381, 0.647, 0.9085], ["O", 0.64, 0.3261, 0.6211], ["O", 0.6756, 0.0809, 0.6718], ["O", 0.0757, 0.839, 0.9017], ["O", 0.7588, 0.3161, 0.8325], ["Hf", 0.4613, 0.9626, 0.8856], ["Hf", 0.9214, 0.1656, 0.7463], ["O", 0.7881, 0.1039, 0.9649], ["Hf", 0.4463, 0.8836, 0.8211], ["O", 0.7359, 0.6846, 0.9105], ["O", 0.6796, 0.7478, 0.7636], ["Hf", 0.9065, 0.6888, 0.9223], ["P", 0.2815, 0.2872, 0.8942], ["O", 0.8298, 0.1795, 0.623], ["O", 0.408, 0.8144, 0.6628], ["O", 0.8462, 0.3703, 0.6733], ["O", 0.5127, 0.1487, 0.9147], ["P", 0.9842, 0.9718, 0.6979], ["O", 0.4028, 0.0797, 0.6845], ["Hf", 0.3711, 0.6096, 0.8708], ["O", 0.0589, 0.044, 0.9612], ["P", 0.474, 0.8414, 0.6342], ["O", 0.9689, 0.013, 0.6236], ["Hf", 0.2738, 0.1012, 0.835], ["Hf", 0.5804, 0.6571, 0.9339], ["O", 0.6093, 0.4084, 0.6648], ["Hf", 0.1379, 0.1559, 0.643], ["P", 0.8788, 0.4249, 0.9334], ["O", 0.5586, 0.8432, 0.7901], ["O", 0.2396, 0.3883, 0.8825], ["O", 0.8315, 0.2845, 0.92], ["O", 0.9192, 0.2637, 0.7821], ["O", 0.5137, 0.5252, 0.8032], ["O", 0.8546, 0.1583, 0.8418], ["O", 0.9372, 0.3384, 0.729], ["O", 0.9645, 0.6597, 0.8664], ["O", 0.4747, 0.9613, 0.963], ["O", 0.359, 0.7023, 0.6196], ["Hf", 0.9811, 0.1538, 0.8126], ["O", 0.6094, 0.2443, 0.966], ["O", 0.3116, 0.8635, 0.7308], ["P", 0.1783, 0.1837, 0.9512], ["O", 0.5939, 0.4862, 0.734], ["O", 0.8534, 0.9106, 0.6791], ["O", 0.0944, 0.0956, 0.8301], ["O", 0.51, 0.4678, 0.6231], ["O", 0.5324, 0.4875, 0.9594], ["O", 0.4236, 0.3662, 0.9089], ["P", 0.2408, 0.1768, 0.7651], ["P", 0.6925, 0.4284, 0.7306], ["O", 0.1217, 0.5032, 0.6733], ["O", 0.6092, 0.9627, 0.9098], ["O", 0.6212, 0.8532, 0.6286], ["O", 0.322, 0.1926, 0.9594], ["O", 0.9916, 0.5552, 0.9188], ["O", 0.7499, 0.4532, 0.9299], ["O", 0.9203, 0.425, 0.964], ["O", 0.3293, 0.6977, 0.9616], ["O", 0.9174, 0.5708, 0.7964], ["O", 0.1642, 0.8124, 0.6247], ["Hf", 0.2382, 0.9571, 0.709], ["O", 0.0418, 0.5243, 0.6227], ["P", 0.1068, 0.796, 0.8726], ["P", 0.3349, 0.8327, 0.9511], ["P", 0.5312, 0.4705, 0.8316], ["O", 0.0884, 0.1596, 0.7689], ["O", 0.4847, 0.9733, 0.621], ["O", 0.0127, 0.8717, 0.714], ["O", 0.1457, 0.5357, 0.7869], ["Hf", 0.9908, 0.52, 0.7026], ["O", 0.826, 0.9624, 0.7952], ["Hf", 0.9396, 0.449, 0.7691], ["O", 0.2439, 0.0968, 0.7387], ["O", 0.2878, 0.1567, 0.6222], ["O", 0.4428, 0.3127, 0.8326], ["O", 0.6859, 0.5226, 0.8363]]}, "structure_after_r2scan": {"lattice_angstrom": [[9.567, 5.524, 0.0], [-9.567, 5.524, 0.0], [0.0, 0.0, 47.918]], "sites_fractional": [["Ga", 0.0042, 0.5043, 0.585], ["Ga", 0.166, 0.8322, 0.5875], ["Ga", 0.9938, 0.9968, 0.586], ["Ga", 0.1622, 0.3309, 0.5859], ["Ga", 0.3318, 0.666, 0.5815], ["Ga", 0.3281, 0.1647, 0.586], ["Ga", 0.497, 0.4941, 0.5856], ["Ga", 0.6613, 0.833, 0.5847], ["Ga", 0.4956, 0.9987, 0.583], ["Ga", 0.6631, 0.3288, 0.5833], ["Ga", 0.827, 0.6577, 0.588], ["Ga", 0.8317, 0.1672, 0.5854], ["N", 0.1672, 0.6688, 0.5707], ["N", 0.3291, 0.999, 0.572], ["N", 0.1597, 0.1635, 0.5717], ["N", 0.3322, 0.4966, 0.5726], ["N", 0.5002, 0.8335, 0.5702], ["N", 0.4958, 0.3295, 0.5712], ["N", 0.6642, 0.6666, 0.5737], ["N", 0.8274, 0.9973, 0.5725], ["N", 0.6643, 0.1639, 0.5716], ["N", 0.833, 0.4981, 0.5723], ["N", 0.9935, 0.8274, 0.5744], ["N", 0.9979, 0.3337, 0.5719], ["Ga", 0.166, 0.6674, 0.5308], ["Ga", 0.3318, 0.9999, 0.5315], ["Ga", 0.1658, 0.1664, 0.5316], ["Ga", 0.333, 0.4984, 0.5314], ["Ga", 0.5008, 0.8338, 0.5302], ["Ga", 0.4986, 0.3321, 0.5311], ["Ga", 0.6669, 0.6668, 0.5319], ["Ga", 0.833, 1.0, 0.5315], ["Ga", 0.6669, 0.1665, 0.531], ["Ga", 0.834, 0.5004, 0.5315], ["Ga", 0.9992, 0.8323, 0.5326], ["Ga", 0.0001, 0.3337, 0.5315], ["N", 0.0, 0.5, 0.518], ["N", 0.1667, 0.8333, 0.518], ["N", 0.0, 0.0, 0.518], ["N", 0.1667, 0.3333, 0.518], ["N", 0.3333, 0.6667, 0.518], ["N", 0.3333, 0.1667, 0.518], ["N", 0.5, 0.5, 0.518], ["N", 0.6667, 0.8333, 0.518], ["N", 0.5, 0.0, 0.518], ["N", 0.6667, 0.3333, 0.518], ["N", 0.8333, 0.6667, 0.518], ["N", 0.8333, 0.1667, 0.518], ["Ga", 0.0, 0.5, 0.4771], ["Ga", 0.1667, 0.8333, 0.4771], ["Ga", 0.0, 0.0, 0.4771], ["Ga", 0.1667, 0.3333, 0.4771], ["Ga", 0.3333, 0.6667, 0.4771], ["Ga", 0.3333, 0.1667, 0.4771], ["Ga", 0.5, 0.5, 0.4771], ["Ga", 0.6667, 0.8333, 0.4771], ["Ga", 0.5, 0.0, 0.4771], ["Ga", 0.6667, 0.3333, 0.4771], ["Ga", 0.8333, 0.6667, 0.4771], ["Ga", 0.8333, 0.1667, 0.4771], ["N", 0.1667, 0.6667, 0.4638], ["N", 0.3333, 1.0, 0.4638], ["N", 0.1667, 0.1667, 0.4638], ["N", 0.3333, 0.5, 0.4638], ["N", 0.5, 0.8333, 0.4638], ["N", 0.5, 0.3333, 0.4638], ["N", 0.6667, 0.6667, 0.4638], ["N", 0.8333, 1.0, 0.4638], ["N", 0.6667, 0.1667, 0.4638], ["N", 0.8333, 0.5, 0.4638], ["N", 0.0, 0.8333, 0.4638], ["N", 1.0, 0.3333, 0.4638], ["Ga", 0.1667, 0.6667, 0.4229], ["Ga", 0.3333, 1.0, 0.4229], ["Ga", 0.1667, 0.1667, 0.4229], ["Ga", 0.3333, 0.5, 0.4229], ["Ga", 0.5, 0.8333, 0.4229], ["Ga", 0.5, 0.3333, 0.4229], ["Ga", 0.6667, 0.6667, 0.4229], ["Ga", 0.8333, 1.0, 0.4229], ["Ga", 0.6667, 0.1667, 0.4229], ["Ga", 0.8333, 0.5, 0.4229], ["Ga", 0.0, 0.8333, 0.4229], ["Ga", 1.0, 0.3333, 0.4229], ["N", 0.0, 0.5, 0.4096], ["N", 0.1667, 0.8333, 0.4096], ["N", 0.0, 0.0, 0.4096], ["N", 0.1667, 0.3333, 0.4096], ["N", 0.3333, 0.6667, 0.4096], ["N", 0.3333, 0.1667, 0.4096], ["N", 0.5, 0.5, 0.4096], ["N", 0.6667, 0.8333, 0.4096], ["N", 0.5, 0.0, 0.4096], ["N", 0.6667, 0.3333, 0.4096], ["N", 0.8333, 0.6667, 0.4096], ["N", 0.8333, 0.1667, 0.4096], ["Ga", 0.0, 0.5, 0.3687], ["Ga", 0.1667, 0.8333, 0.3687], ["Ga", 0.0, 0.0, 0.3687], ["Ga", 0.1667, 0.3333, 0.3687], ["Ga", 0.3333, 0.6667, 0.3687], ["Ga", 0.3333, 0.1667, 0.3687], ["Ga", 0.5, 0.5, 0.3687], ["Ga", 0.6667, 0.8333, 0.3687], ["Ga", 0.5, 0.0, 0.3687], ["Ga", 0.6667, 0.3333, 0.3687], ["Ga", 0.8333, 0.6667, 0.3687], ["Ga", 0.8333, 0.1667, 0.3687], ["N", 0.1667, 0.6667, 0.3554], ["N", 0.3333, 1.0, 0.3554], ["N", 0.1667, 0.1667, 0.3554], ["N", 0.3333, 0.5, 0.3554], ["N", 0.5, 0.8333, 0.3554], ["N", 0.5, 0.3333, 0.3554], ["N", 0.6667, 0.6667, 0.3554], ["N", 0.8333, 1.0, 0.3554], ["N", 0.6667, 0.1667, 0.3554], ["N", 0.8333, 0.5, 0.3554], ["N", 0.0, 0.8333, 0.3554], ["N", 1.0, 0.3333, 0.3554], ["H", 0.3333, 1.0, 0.3341], ["H", 0.1667, 0.1667, 0.3341], ["H", 0.3333, 0.5, 0.3341], ["H", 0.5, 0.8333, 0.3341], ["H", 0.6667, 0.6667, 0.3341], ["H", 0.6667, 0.1667, 0.3341], ["H", 0.8333, 0.5, 0.3341], ["H", 0.0, 0.8333, 0.3341], ["H", 1.0, 0.3333, 0.3341], ["Ga", 0.9933, 0.4959, 0.9998], ["Ga", 0.1693, 0.835, 0.0009], ["Ga", 0.007, 0.0054, 0.9998], ["Ga", 0.1707, 0.3375, 0.0017], ["Ga", 0.3367, 0.6729, 0.0001], ["Ga", 0.3375, 0.1713, 0.001], ["Ga", 0.5104, 0.5045, 0.9982], ["Ga", 0.6697, 0.8357, 0.9991], ["Ga", 0.505, 0.0033, 0.0024], ["Ga", 0.6672, 0.3284, 0.0013], ["Ga", 0.8404, 0.6736, 0.9983], ["Ga", 0.8341, 0.163, 0.0004], ["N", 0.1631, 0.6629, 0.0129], ["N", 0.3366, 0.0049, 0.0137], ["N", 0.1718, 0.1709, 0.0143], ["N", 0.3407, 0.5063, 0.0117], ["N", 0.5028, 0.8353, 0.0143], ["N", 0.5021, 0.3361, 0.0135], ["N", 0.673, 0.6692, 0.013], ["N", 0.8391, 0.9976, 0.0135], ["N", 0.6705, 0.166, 0.0154], ["N", 0.8311, 0.5018, 0.0131], ["N", 0.0068, 0.8398, 0.0132], ["N", 0.0017, 0.3336, 0.0131], ["Ga", 0.1658, 0.6656, 0.0539], ["Ga", 0.3338, 0.001, 0.0544], ["Ga", 0.1669, 0.1665, 0.0546], ["Ga", 0.3355, 0.5016, 0.0535], ["Ga", 0.501, 0.8335, 0.0544], ["Ga", 0.5003, 0.3342, 0.0541], ["Ga", 0.6679, 0.6671, 0.0534], ["Ga", 0.8338, 0.999, 0.0539], ["Ga", 0.6673, 0.1666, 0.0551], ["Ga", 0.8328, 0.5009, 0.0538], ["Ga", 0.0003, 0.8342, 0.0539], ["Ga", 0.9996, 0.3331, 0.054], ["N", 0.0, 0.5, 0.0676], ["N", 0.1667, 0.8333, 0.0676], ["N", 0.0, 0.0, 0.0676], ["N", 0.1667, 0.3333, 0.0676], ["N", 0.3333, 0.6667, 0.0676], ["N", 0.3333, 0.1667, 0.0676], ["N", 0.5, 0.5, 0.0676], ["N", 0.6667, 0.8333, 0.0676], ["N", 0.5, 0.0, 0.0676], ["N", 0.6667, 0.3333, 0.0676], ["N", 0.8333, 0.6667, 0.0676], ["N", 0.8333, 0.1667, 0.0676], ["Ga", 0.0, 0.5, 0.1084], ["Ga", 0.1667, 0.8333, 0.1084], ["Ga", 0.0, 0.0, 0.1084], ["Ga", 0.1667, 0.3333, 0.1084], ["Ga", 0.3333, 0.6667, 0.1084], ["Ga", 0.3333, 0.1667, 0.1084], ["Ga", 0.5, 0.5, 0.1084], ["Ga", 0.6667, 0.8333, 0.1084], ["Ga", 0.5, 0.0, 0.1084], ["Ga", 0.6667, 0.3333, 0.1084], ["Ga", 0.8333, 0.6667, 0.1084], ["Ga", 0.8333, 0.1667, 0.1084], ["N", 0.1667, 0.6667, 0.1218], ["N", 0.3333, 1.0, 0.1218], ["N", 0.1667, 0.1667, 0.1218], ["N", 0.3333, 0.5, 0.1218], ["N", 0.5, 0.8333, 0.1218], ["N", 0.5, 0.3333, 0.1218], ["N", 0.6667, 0.6667, 0.1218], ["N", 0.8333, 1.0, 0.1218], ["N", 0.6667, 0.1667, 0.1218], ["N", 0.8333, 0.5, 0.1218], ["N", 0.0, 0.8333, 0.1218], ["N", 1.0, 0.3333, 0.1218], ["Ga", 0.1667, 0.6667, 0.1626], ["Ga", 0.3333, 1.0, 0.1626], ["Ga", 0.1667, 0.1667, 0.1626], ["Ga", 0.3333, 0.5, 0.1626], ["Ga", 0.5, 0.8333, 0.1626], ["Ga", 0.5, 0.3333, 0.1626], ["Ga", 0.6667, 0.6667, 0.1626], ["Ga", 0.8333, 1.0, 0.1626], ["Ga", 0.6667, 0.1667, 0.1626], ["Ga", 0.8333, 0.5, 0.1626], ["Ga", 0.0, 0.8333, 0.1626], ["Ga", 1.0, 0.3333, 0.1626], ["N", 0.0, 0.5, 0.176], ["N", 0.1667, 0.8333, 0.176], ["N", 0.0, 0.0, 0.176], ["N", 0.1667, 0.3333, 0.176], ["N", 0.3333, 0.6667, 0.176], ["N", 0.3333, 0.1667, 0.176], ["N", 0.5, 0.5, 0.176], ["N", 0.6667, 0.8333, 0.176], ["N", 0.5, 0.0, 0.176], ["N", 0.6667, 0.3333, 0.176], ["N", 0.8333, 0.6667, 0.176], ["N", 0.8333, 0.1667, 0.176], ["Ga", 0.0, 0.5, 0.2168], ["Ga", 0.1667, 0.8333, 0.2168], ["Ga", 0.0, 0.0, 0.2168], ["Ga", 0.1667, 0.3333, 0.2168], ["Ga", 0.3333, 0.6667, 0.2168], ["Ga", 0.3333, 0.1667, 0.2168], ["Ga", 0.5, 0.5, 0.2168], ["Ga", 0.6667, 0.8333, 0.2168], ["Ga", 0.5, 0.0, 0.2168], ["Ga", 0.6667, 0.3333, 0.2168], ["Ga", 0.8333, 0.6667, 0.2168], ["Ga", 0.8333, 0.1667, 0.2168], ["N", 0.1667, 0.6667, 0.2302], ["N", 0.3333, 1.0, 0.2302], ["N", 0.1667, 0.1667, 0.2302], ["N", 0.3333, 0.5, 0.2302], ["N", 0.5, 0.8333, 0.2302], ["N", 0.5, 0.3333, 0.2302], ["N", 0.6667, 0.6667, 0.2302], ["N", 0.8333, 1.0, 0.2302], ["N", 0.6667, 0.1667, 0.2302], ["N", 0.8333, 0.5, 0.2302], ["N", 0.0, 0.8333, 0.2302], ["N", 1.0, 0.3333, 0.2302], ["H", 0.3333, 1.0, 0.2514], ["H", 0.1667, 0.1667, 0.2514], ["H", 0.3333, 0.5, 0.2514], ["H", 0.5, 0.8333, 0.2514], ["H", 0.6667, 0.6667, 0.2514], ["H", 0.6667, 0.1667, 0.2514], ["H", 0.8333, 0.5, 0.2514], ["H", 0.0, 0.8333, 0.2514], ["H", 1.0, 0.3333, 0.2514], ["O", 0.1779, 0.3185, 0.963], ["Hf", 0.5393, 0.3226, 0.9356], ["O", 0.1337, 0.0645, 0.6816], ["O", 0.4048, 0.0229, 0.8445], ["O", 0.1478, 0.323, 0.6242], ["O", 0.0846, 0.6057, 0.7405], ["O", 0.721, 0.0085, 0.7507], ["O", 0.6366, 0.798, 0.9626], ["O", 0.6425, 0.0971, 0.8172], ["O", 0.0652, 0.527, 0.8376], ["O", 0.9793, 0.0808, 0.7189], ["O", 0.2917, 0.198, 0.8756], ["P", 0.7322, 0.1802, 0.8422], ["Hf", 0.6655, 0.1149, 0.9372], ["O", 0.3187, 0.642, 0.8275], ["O", 0.4978, 0.5587, 0.8543], ["O", 0.176, 0.2031, 0.9186], ["O", 0.2099, 0.8485, 0.9633], ["Hf", 0.5177, 0.5717, 0.7627], ["Hf", 0.1895, 0.6884, 0.6508], ["O", 0.4845, 0.8326, 0.86], ["Hf", 0.2818, 0.7326, 0.7577], ["O", 0.3283, 0.85, 0.7907], ["P", 0.713, 0.908, 0.7747], ["O", 0.3392, 0.8589, 0.9206], ["O", 0.1352, 0.9256, 0.8522], ["Hf", 0.8818, 0.5394, 0.836], ["P", 0.1733, 0.5266, 0.818], ["Hf", 0.9847, 0.35, 0.648], ["O", 0.2913, 0.14, 0.7914], ["O", 0.9859, 0.1844, 0.666], ["O", 0.4006, 0.6488, 0.7516], ["Hf", 0.6177, 0.2276, 0.6772], ["O", 0.1646, 0.3848, 0.819], ["O", 0.3614, 0.3632, 0.7639], ["O", 0.235, 0.7893, 0.8743], ["O", 0.83, 0.5393, 0.7139], ["O", 0.8929, 0.712, 0.9619], ["O", 0.6542, 0.128, 0.8694], ["P", 0.643, 0.46, 0.6348], ["O", 0.7445, 0.4101, 0.7588], ["O", 0.1027, 0.7131, 0.6834], ["O", 0.6242, 0.2969, 0.7153], ["O", 0.7784, 0.5947, 0.6256], ["Hf", 0.8005, 0.0244, 0.6549], ["O", 0.4385, 0.6593, 0.9078], ["O", 0.6463, 0.3296, 0.6219], ["O", 0.682, 0.0826, 0.6725], ["O", 0.0815, 0.8568, 0.9033], ["O", 0.776, 0.3348, 0.8388], ["Hf", 0.4638, 0.9711, 0.8858], ["Hf", 0.9229, 0.1708, 0.7486], ["O", 0.7865, 0.1079, 0.9653], ["Hf", 0.4633, 0.9042, 0.8209], ["O", 0.7375, 0.6952, 0.9115], ["O", 0.6982, 0.7726, 0.7627], ["Hf", 0.9097, 0.6996, 0.9222], ["P", 0.2879, 0.3037, 0.8945], ["O", 0.8332, 0.1749, 0.6235], ["O", 0.412, 0.8112, 0.663], ["O", 0.8504, 0.3692, 0.6732], ["O", 0.5177, 0.1607, 0.9145], ["P", 0.9938, 0.9786, 0.6997], ["O", 0.4168, 0.0989, 0.6841], ["Hf", 0.3765, 0.6224, 0.87], ["O", 0.06, 0.0529, 0.961], ["P", 0.4771, 0.8378, 0.6343], ["O", 0.9729, 0.0083, 0.6242], ["Hf", 0.2882, 0.1214, 0.8354], ["Hf", 0.5772, 0.6627, 0.9335], ["O", 0.6237, 0.4217, 0.6653], ["Hf", 0.1407, 0.1538, 0.6434], ["P", 0.8835, 0.4354, 0.9333], ["O", 0.5912, 0.8643, 0.7947], ["O", 0.2423, 0.4011, 0.8828], ["O", 0.8367, 0.2946, 0.9202], ["O", 0.9302, 0.2837, 0.7833], ["O", 0.5391, 0.5532, 0.8034], ["O", 0.8667, 0.1696, 0.8422], ["O", 0.9413, 0.3401, 0.7299], ["O", 0.9694, 0.6804, 0.8679], ["O", 0.4757, 0.9718, 0.9634], ["O", 0.3652, 0.6981, 0.6197], ["Hf", 0.0014, 0.1817, 0.8129], ["O", 0.6121, 0.2556, 0.966], ["O", 0.314, 0.8791, 0.7301], ["P", 0.181, 0.1919, 0.951], ["O", 0.6067, 0.5036, 0.7341], ["O", 0.8652, 0.9124, 0.6805], ["O", 0.1108, 0.1201, 0.8307], ["O", 0.5186, 0.4732, 0.6235], ["O", 0.536, 0.4955, 0.9598], ["O", 0.427, 0.3854, 0.9105], ["P", 0.2598, 0.2067, 0.7667], ["P", 0.7001, 0.4392, 0.7307], ["O", 0.1285, 0.4982, 0.6731], ["O", 0.607, 0.9668, 0.9114], ["O", 0.6256, 0.8512, 0.629], ["O", 0.3236, 0.1995, 0.9596], ["O", 0.9975, 0.5664, 0.9193], ["O", 0.7546, 0.4634, 0.9295], ["O", 0.9222, 0.4336, 0.964], ["O", 0.3317, 0.7075, 0.9618], ["O", 0.9215, 0.5772, 0.7975], ["O", 0.1717, 0.8128, 0.6244], ["Hf", 0.2605, 0.9963, 0.7111], ["O", 0.0437, 0.521, 0.6226], ["P", 0.1127, 0.8168, 0.8739], ["P", 0.3364, 0.8424, 0.9513], ["P", 0.5454, 0.4905, 0.8317], ["O", 0.1098, 0.1902, 0.7699], ["O", 0.4887, 0.9698, 0.6212], ["O", 0.0343, 0.8852, 0.7154], ["O", 0.1531, 0.5585, 0.7874], ["Hf", 0.9971, 0.5219, 0.7021], ["O", 0.8584, 0.0034, 0.7886], ["Hf", 0.9463, 0.4623, 0.7688], ["O", 0.2675, 0.1331, 0.7397], ["O", 0.2924, 0.1574, 0.6228], ["O", 0.4531, 0.3331, 0.8319], ["O", 0.6974, 0.5378, 0.8383]]}, "definitions": "The barrier for holes is the channel's valence edge less the insulator's, and that for electrons is the insulator's conduction edge less the channel's. By our own rule, the glass's valence edge passes over one filled level for every 20 anions, which in oxides usually puts it 0.2 to 0.7 eV under the highest, and with nitrogen can put it further. Its conduction edge passes over up to as many empty levels that are spread over fewer than ten atoms.", "run_times": ["r²SCAN and HSE06 on the channel's crystal (4 atoms): 11 s on 16 vCPUs (Intel Xeon).", "melt, quench and vibrations of the glass with PET-MAD, 6 runs (96 atoms): 1,953 to 2,842 s each on 4 vCPUs (AMD EPYC).", "r²SCAN relaxation of the glass in the DFT code, 6 runs (96 atoms): 174 to 412 s each on 16 vCPUs (AMD EPYC, Intel Xeon).", "levels of the glass in the DFT code, once with HSE06 and twice with dielectric-dependent PBE0, 6 runs (96 atoms): 383 to 641 s each on 16 vCPUs (AMD EPYC, Intel Xeon).", "melt and quench of the insulator on the channel with PET-MAD, 10 runs (289 atoms): 849 to 1,989 s each on 16 vCPUs (AMD EPYC, Intel Xeon).", "r²SCAN relaxation of the stack in the DFT code, 10 runs (379 atoms): 580 to 1,267 s each on 16 vCPUs (Intel Xeon)."]}